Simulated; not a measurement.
{"material": "amorphous Ge₃₅Sb₃₄Te₃₁", "family": "selector and phase-change alloys", "design": {"base": "Sb", "second": "Te", "second_percent": 31, "third": "Ge", "third_percent": 35, "fourth": null, "fourth_percent": 0}, "nominal_atomic_percent": {"Ge": 35.0, "Sb": 34.0, "Te": 31.0}, "method": "One cell of this glass, which learned potentials quenched from the melt and DFT then relaxed. One cell's values scatter about the glass's. The melts were cooled under a load, which was chosen to bring six trial glasses near their measured densities. So fast a quench leaves more disorder than a real glass has, and the composition may really crystallise or unmix. VASP then calculated the cells in r²SCAN+rVV10 at one k-point, without spin. A cell counts as relaxed if no force is over 0.15 eV/Å. A learned potential proposes how the ions follow a strain or a field, and directions in which it slides are pinned. That can leave one cell's modulus a fifth too high. The moduli are Voigt's averages, an upper bound. Neighbours are counted within 0.4 Å of the sum of their covalent radii but not across four-membered rings, and their means are over the atoms. The mean bond length averages each kind of bond's median. The formation energy is from the elements' crystals and molecules, whose runs had their own cutoff and k-meshes, with no correction. The electrons' responses are plain r²SCAN's. The spectrum is of independent electrons on a finer mesh, with the empty bands raised by HSE06's shift. Tauc's line is fitted where α is 100,000 to 400,000 per cm. The index is at 1550 nm, from that spectrum alone. The index leaves out the defects' absorption, below the Tauc gap or under 0.25 eV in r²SCAN. A nearly gapless cell's index can be a fifth from the others'.", "check_against_measurements": {"summary": "Against measurements on chalcogenide films and glasses, this method's mean error, and its root-mean-square error in a change, were: density 3% low and 4% (32 cases, and 1 with no value); Young's modulus 14% low and 20% (32 cases); index 7% high and 11% (18 cases); dielectric constant κ 4% high and 24% (8 cases, and 2 with no value); Tauc gap 22% low and 29% (27 cases). Over amorphous materials of all sorts, they were 1% high and 2% for 50 bond lengths, and 1% high and 13% for 53 coordination numbers. Between like materials the Tauc gap did no better than predicting no change. There were too few cases to judge dielectric constant κ. No formation energy or thermal conductivity was compared.", "properties": {"density": {"bar": "met", "least_change_taken_as_resolved": "10%"}, "Young's modulus": {"bar": "missed, with an error in a change of 20%, against a bar of 13% and 44% for predicting no change", "least_change_taken_as_resolved": "22%"}, "refractive index": {"bar": "missed, with an error in a change of 11%, against a bar of 3.5% and 22% for predicting no change", "least_change_taken_as_resolved": "13%"}, "mean bond length": {"bar": "missed, with an error in a change of 2.7% among films, against a bar of 2% and 22% for predicting no change", "least_change_taken_as_resolved": "4%"}, "mean coordination number": {"bar": "missed, with an error in a change of 13% (15% among films), against a bar of 10% and 69% for predicting no change", "least_change_taken_as_resolved": "17%"}}, "failed": {"Tauc gap, between like materials": "an error in a change of 29%, against a bar of 9% and 24% for predicting no change"}}, "atoms_in_the_cell": {"Ge": 35, "Sb": 34, "Te": 31}, "density_g_per_cm3": 5.702, "youngs_modulus_gpa": 33.866, "mean_coordination": 3.1, "mean_bond_length_angstrom": 2.713, "formation_energy_ev_per_atom": 0.103, "bulk_modulus_gpa": 24.483, "shear_modulus_gpa": 13.339, "failures": [], "structure_from_the_learned_potential": {"cubic_cell_side_angstrom": 14.532, "positions_angstrom": {"Ge": [[9.264, 3.3, 1.408], [8.647, 13.767, 3.663], [11.98, 0.74, 1.498], [12.902, 12.322, 12.567], [6.768, 12.672, 11.286], [1.433, 5.656, 0.594], [12.785, 8.101, 3.344], [0.441, 7.673, 2.125], [12.5, 13.073, 0.424], [7.438, 8.639, 10.976], [11.804, 4.255, 4.638], [7.544, 4.793, 2.536], [14.173, 4.354, 1.711], [3.178, 5.06, 12.214], [5.685, 4.894, 0.808], [9.879, 8.581, 10.693], [14.115, 10.153, 12.376], [9.015, 0.244, 13.9], [9.676, 4.537, 9.961], [7.636, 3.996, 8.675], [13.301, 11.346, 1.996], [2.011, 14.22, 6.047], [10.34, 6.773, 9.109], [8.951, 13.693, 11.687], [0.48, 2.173, 8.482], [7.245, 1.726, 9.472], [5.663, 2.554, 14.511], [12.751, 7.121, 9.293], [0.103, 11.538, 4.164], [11.244, 6.192, 3.248], [4.763, 10.411, 8.876], [6.712, 6.351, 11.54], [11.52, 4.504, 7.08], [5.032, 6.194, 13.335], [2.104, 3.497, 13.725]], "Sb": [[13.764, 12.076, 8.076], [11.167, 9.778, 2.056], [2.085, 12.956, 2.764], [1.167, 0.4, 10.405], [10.258, 10.282, 4.774], [1.157, 13.384, 13.366], [1.322, 7.113, 12.301], [4.597, 14.234, 11.456], [5.983, 2.201, 11.831], [5.899, 10.609, 1.764], [8.559, 3.959, 6.202], [5.978, 10.341, 12.396], [9.517, 0.344, 9.382], [4.628, 7.753, 2.67], [7.425, 1.198, 1.403], [2.241, 9.214, 3.41], [5.139, 0.268, 8.613], [13.028, 13.827, 10.33], [10.334, 11.508, 12.289], [5.584, 7.235, 5.406], [0.389, 9.848, 0.522], [6.096, 4.444, 4.786], [3.879, 3.519, 10.201], [3.334, 1.207, 14.478], [2.122, 1.313, 2.624], [1.892, 8.677, 6.258], [0.752, 4.504, 9.668], [5.583, 5.634, 9.184], [5.4, 1.435, 3.826], [13.177, 5.855, 11.561], [2.876, 11.687, 0.347], [13.812, 9.56, 9.695], [4.186, 13.355, 4.646], [11.385, 2.385, 10.25]], "Te": [[14.349, 1.779, 0.954], [8.787, 7.119, 2.908], [2.0, 12.806, 8.306], [1.954, 11.32, 11.61], [3.753, 8.284, 14.06], [13.925, 5.921, 7.321], [12.508, 1.834, 7.615], [11.501, 8.121, 12.691], [14.038, 13.995, 5.178], [10.538, 2.227, 3.558], [7.383, 0.77, 5.674], [7.298, 11.412, 4.08], [5.544, 13.197, 0.401], [3.165, 6.183, 6.321], [3.476, 5.02, 2.322], [14.355, 4.142, 4.275], [10.719, 13.018, 5.211], [11.145, 1.763, 13.695], [0.201, 2.754, 12.052], [10.647, 10.745, 9.434], [6.901, 8.805, 8.455], [9.598, 6.809, 6.606], [9.85, 12.613, 0.669], [6.721, 12.41, 8.586], [7.719, 9.498, 14.461], [8.666, 4.839, 12.391], [4.22, 10.288, 6.22], [11.903, 5.343, 0.859], [1.851, 8.261, 9.68], [12.874, 9.357, 5.676], [2.291, 2.208, 6.618]]}}, "structure_relaxed_by_dft": {"cubic_cell_side_angstrom": 14.577, "positions_angstrom": {"Ge": [[9.155, 3.172, 1.578], [8.626, 13.714, 3.778], [12.056, 0.874, 1.526], [12.983, 12.455, 12.697], [6.789, 12.692, 11.228], [1.47, 5.76, 0.559], [12.751, 8.164, 3.402], [0.361, 7.687, 2.142], [12.371, 13.192, 0.556], [7.569, 8.737, 11.012], [11.824, 4.302, 4.557], [7.488, 4.765, 2.585], [14.239, 4.378, 1.587], [3.279, 5.077, 12.318], [5.696, 4.838, 0.756], [10.046, 8.691, 10.683], [13.871, 10.111, 12.445], [8.966, 0.211, 14.004], [9.79, 4.574, 9.959], [7.72, 4.022, 8.737], [13.213, 11.519, 2.205], [1.98, 14.399, 6.002], [10.476, 6.817, 9.095], [8.946, 13.749, 11.743], [0.423, 2.198, 8.481], [7.35, 1.739, 9.575], [5.693, 2.451, 0.045], [12.915, 7.163, 9.166], [0.04, 11.792, 4.342], [11.268, 6.197, 3.109], [4.752, 10.446, 8.989], [6.877, 6.409, 11.569], [11.595, 4.58, 7.03], [5.164, 6.262, 13.362], [2.224, 3.465, 13.869]], "Sb": [[13.726, 12.039, 8.162], [11.1, 9.91, 2.242], [2.125, 12.791, 2.779], [1.2, 0.404, 10.329], [10.156, 10.302, 4.996], [1.112, 13.272, 13.296], [1.395, 7.102, 12.36], [4.61, 14.264, 11.469], [6.01, 2.146, 11.906], [5.896, 10.615, 1.684], [8.611, 4.105, 6.244], [6.004, 10.396, 12.448], [9.617, 0.348, 9.477], [4.663, 7.788, 2.748], [7.418, 1.079, 1.529], [2.22, 9.15, 3.45], [5.191, 0.391, 8.626], [13.097, 13.845, 10.377], [10.33, 11.534, 12.379], [5.618, 7.3, 5.486], [0.062, 9.902, 0.586], [6.093, 4.488, 4.873], [3.964, 3.553, 10.268], [3.396, 1.073, 14.416], [2.079, 1.11, 2.523], [1.835, 8.557, 6.265], [0.863, 4.542, 9.64], [5.664, 5.629, 9.262], [5.364, 1.471, 3.792], [13.425, 5.708, 11.353], [2.608, 11.416, 0.29], [14.041, 9.547, 9.702], [4.215, 13.472, 4.658], [11.497, 2.42, 10.253]], "Te": [[14.44, 1.782, 0.793], [8.778, 7.067, 2.886], [1.934, 12.861, 8.202], [2.004, 11.21, 11.646], [3.797, 8.335, 14.081], [14.039, 5.924, 7.148], [12.499, 1.866, 7.597], [11.731, 8.337, 12.756], [14.165, 14.417, 4.9], [10.599, 2.123, 3.646], [7.334, 0.74, 5.63], [7.184, 11.42, 4.065], [5.431, 13.005, 0.141], [3.224, 6.11, 6.326], [3.494, 5.079, 2.298], [14.368, 4.072, 4.168], [10.661, 13.031, 5.421], [11.031, 1.842, 13.833], [0.358, 2.76, 12.096], [10.711, 10.95, 9.468], [6.999, 9.0, 8.479], [9.593, 6.864, 6.605], [9.789, 12.634, 0.726], [6.64, 12.512, 8.508], [7.817, 9.554, 14.466], [8.839, 4.862, 12.408], [4.037, 10.291, 6.354], [11.995, 5.385, 0.721], [2.001, 8.276, 9.701], [12.717, 9.237, 5.81], [2.315, 2.304, 6.691]]}}, "run_times": ["melt and quench on a learned NEP in LAMMPS, and an anneal on PET-MAD-S 1.6, 6 runs (100 atoms): 1,434 to 1,526 s each on 4 vCPUs (AMD EPYC).", "r²SCAN+rVV10 relaxation in VASP, 6 runs (100 atoms): 284 to 970 s each on 16 vCPUs (AMD EPYC, Intel Xeon).", "r²SCAN response to a field in VASP, with no result, 3 runs: 97 to 147 s each on 16 vCPUs (AMD EPYC).", "r²SCAN+rVV10 elastic constants in VASP, 6 runs (100 atoms): 573 to 1,392 s each on 16 vCPUs (AMD EPYC, Intel Xeon).", "HSE06 levels in VASP, 4 runs (100 atoms): 154 to 247 s each on 16 vCPUs (AMD EPYC, Intel Xeon).", "r²SCAN optical spectrum in VASP, 4 runs (100 atoms): 377 to 943 s each on 16 vCPUs (AMD EPYC).", "r²SCAN response to a field in VASP (100 atoms): 2,723 s on 16 vCPUs (Intel Xeon).", "r²SCAN+rVV10 force constants in VASP (100 atoms): 447 s on 16 vCPUs (Intel Xeon)."]}